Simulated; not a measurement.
{"material": "amorphous HfAl₂O₅", "defect": "N in place of O", "method": "These results are calculated by density functional theory, in the hybrid HSE06 unless a key names another functional. The film is modelled by 6 periodic cells, with no surface, which were chosen from 8 for a low energy and a wide gap. First the learned potential PET-MAD-S 1.6 quenched them from the melt at about 70 K/ps, with springs to keep hot anions from pairing. r²SCAN then aged each by keeping whichever of over 100 local disturbances lowered it, and r²SCAN+rVV10 relaxed it to zero stress. Plain r²SCAN then relaxed its atoms once more. Each site is a random O atom of a cell. The film only relaxes about the defect, and isn't melted or annealed with it, so an impurity that was there during growth may be bonded otherwise. Our plane-wave PAW DFT code relaxed each charge at fixed volume and spin, first in r²SCAN (500 eV) from distorted starts and from the neighbouring charges' structures, and then in HSE06 (450 eV) from the best of those, at the k-point (¼, ¼, ¼), with Γ too for the band edges. Spin–orbit coupling and zero-point motion are left out. Charged cells have Kumagai and Oba's correction, and vertical levels that of Gake et al., both in our own code, with the film's dielectric constants from perturbation theory in r²SCAN, at Γ in one to three of its cells.", "known_error": "In our tests, mostly on vacancies, H and main-group guests in oxides and nitrides, a site's thermodynamic level in HSE06 moved by 0.05 eV in VASP at the same structures (root mean square), by 0.2 in a cell four times as large, and by 0.2 with 60% more starts, which moved a mean of six sites by 0.1. Most hardly moved, and a few by 1 eV or more. Those starts moved HSE06's vertical levels by 0.4 eV, and formation energies in both HSE06 and r²SCAN by 0.2, apart from two sites in Si₃N₄. Where we compared them, HSE06's gaps of such cells lay from about 1.5 eV under measured ones (SiO₂ and AlN) to about 1 over (Nb₂O₅), so whether a level near an edge is in a real film's gap isn't settled.", "check_against_measurements": "In HSE06, eleven vertical levels in amorphous oxides were 0.9 eV from measured absorption, photoemission and detrapping energies (root mean square), which misses our bar of 0.6, though an absorption also has the attraction that these leave out. The error in a change was 1.2 eV, against 2.1 for predicting none. HSE06's thermodynamic levels in two silicate glasses failed against redox potentials in melts: under 80% of pairs were in order, and changes were worse than predicting none. A melt compensates each charge and these cells don't, and the errors follow the defect's charge, by about 1 eV for each unit.", "definitions": "A level is the Fermi level at which two relaxed charges are equal in energy, whatever barrier lies between them. A vertical level keeps the atoms of its first charge, and has no attraction between electron and hole. Each method's edges are its own highest filled and lowest empty levels of the same cell with nothing added. They can be tail states, and they and the film's own traps can lie on the miscoordinated atoms that a fast quench leaves. U is the level at which a charge gains an electron less that at which it loses one. It is given only at sites where every carrier is on or beside the defect, so its mean needn't be the difference of the mean levels. A carrier counts as spread if under about half of it lies in a sphere of 15 atoms' volume. So small a cell can't hold a shallow, hydrogen-like state. A state with no unpaired electron is spin-restricted. Each method has its own state of each charge, which is the lowest that it found, except that one with a spread carrier has to be 0.7 eV lower to count, and one with a carrier trapped elsewhere 0.5 eV. Charges that weren't tried can be lower, as the film itself can trap further carriers. A bond is any contact within 0.45 Å of the covalent radii's sum that no third atom bridges at over 80°. Formation energies have the Fermi level at the method's own valence edge, and exchange atoms with N₂ molecules and O₂ molecules. They leave out what the glass itself gained, where undoing the defect shows a gain. An atom's spin or share is that in its Voronoi cell.", "charges_tried": ["+1", "0", "−1"], "site": "2 of 6", "place_angstrom": [3.63, 9.02, 4.52], "bonds_of_the_O_that_was_there_in_r2scan": "Al at 1.74, Al at 1.83, Hf at 2.12 Å", "the_host_cells_atoms_by_number_of_bonds_in_r2scan": {"Al": {"4": 13, "5": 8, "6": 7}, "Hf": {"6": 6, "7": 7, "8": 1}, "O": {"2": 2, "3": 49, "4": 19}}, "structure_before_relaxing_made_from_the_r2scan_host": {"lattice_angstrom": [[10.732, -0.236, -0.228], [-0.23, 10.615, 0.02], [-0.227, 0.023, 10.949]], "positions_angstrom": {"Al1": [4.7, 9.43, 9.65], "Al2": [2.92, 1.14, 8.83], "Al3": [5.49, 3.4, 0.52], "Al4": [5.31, 6.59, 3.25], "Al5": [2.24, 4.52, 8.93], "Al6": [5.73, 9.26, 7.14], "Al7": [6.22, 8.2, 0.74], "Al8": [2.58, 7.55, 4.81], "Al9": [5.25, 9.54, 4.17], "Al10": [9.05, 7.23, 0.06], "Al11": [7.95, 2.32, 3.15], "Al12": [4.5, 2.11, 3.25], "Al13": [7.86, 7.38, 3.32], "Al14": [5.04, 6.18, 6.59], "Al15": [5.91, 1.43, 9.15], "Al16": [9.43, 2.27, 7.7], "Al17": [-0.6, 1.37, 5.15], "Al18": [4.65, 0.27, 1.13], "Al19": [2.67, 4.89, 3.55], "Al20": [5.08, 3.78, 8.22], "Al21": [10.55, 3.86, 3.59], "Al22": [0.62, 2.43, 10.45], "Al23": [8.09, 4.91, 1.52], "Al24": [1.06, 1.83, 2.57], "Al25": [8.66, 4.99, 9.36], "Al26": [5.43, 4.01, 4.84], "Al27": [6.66, 6.83, 8.88], "Al28": [0.74, 5.28, 6.14], "Hf29": [8.53, -0.19, 9.1], "Hf30": [0.55, 10.45, 7.16], "Hf31": [2.9, 3.01, 6.3], "Hf32": [6.69, 1.67, 5.87], "Hf33": [3.79, 6.57, 0.07], "Hf34": [2.6, 7.97, 8.03], "Hf35": [10.46, 7.96, 4.89], "Hf36": [9.47, 9.7, 1.72], "Hf37": [1.23, 9.52, 10.48], "Hf38": [2.37, 10.08, 3.18], "Hf39": [0.43, 5.35, 0.76], "Hf40": [8.85, 2.06, 0.38], "Hf41": [9.8, 7.6, 8.19], "Hf42": [8.47, 5.2, 6.17], "O43": [7.37, 1.32, 10.04], "O44": [5.61, 3.12, 9.79], "O45": [8.56, 1.0, 2.12], "O46": [9.34, 3.96, -0.15], "O47": [6.26, 10.12, 8.63], "O48": [1.96, 6.53, 0.77], "O49": [9.52, 6.05, 1.44], "O50": [4.96, 7.33, 1.59], "O51": [9.13, 8.64, 3.42], "O52": [10.24, 9.81, 8.72], "O53": [1.07, 6.51, 4.94], "O54": [5.51, 7.72, 10.0], "O55": [2.69, 1.59, 3.19], "O56": [4.2, 3.96, 3.42], "O57": [10.38, 6.22, 6.79], "O58": [1.9, 4.11, 4.96], "O59": [4.45, 4.78, 0.48], "O60": [4.18, 9.16, 7.9], "O61": [0.35, -0.11, 5.1], "O62": [10.02, 4.21, 5.24], "O63": [8.95, 3.92, 7.9], "O64": [4.89, 0.15, 2.99], "O65": [1.16, 4.1, 10.24], "O66": [5.64, 5.45, 8.22], "O67": [8.44, 1.53, 4.71], "O68": [5.61, 9.82, 0.44], "O69": [3.46, 6.46, 3.61], "O70": [-0.24, 8.7, 0.62], "O71": [7.01, 5.95, 2.56], "O72": [1.09, 4.65, 2.64], "O73": [3.33, 3.12, 8.55], "O74": [2.4, 1.25, 7.08], "O75": [1.44, 8.68, 6.45], "O76": [8.18, 8.29, 9.41], "O77": [8.15, 6.2, 7.97], "O78": [7.16, 3.35, 1.19], "O79": [6.3, 2.51, 3.73], "O80": [7.91, 8.2, 1.21], "O81": [7.03, 3.76, 5.82], "O82": [9.57, 8.8, 6.56], "O83": [0.73, 0.12, 2.37], "O84": [0.29, 2.5, 1.15], "O85": [4.73, 2.02, 1.36], "O86": [9.45, 0.06, -0.01], "O87": [5.92, 10.25, 5.67], "O88": [3.42, 6.95, 6.39], "O89": [2.99, 6.09, 9.05], "O90": [5.65, 2.14, 7.56], "O91": [9.93, 6.18, 9.88], "O92": [-0.16, 1.77, 6.82], "O93": [1.49, 4.33, 7.38], "O94": [4.53, 2.18, 5.2], "O95": [6.24, 8.18, 3.67], "O96": [9.89, 1.83, 9.33], "O97": [4.4, 0.63, 9.7], "O98": [8.98, 3.76, 2.75], "O99": [2.82, 10.04, 1.22], "O100": [1.99, 10.06, 8.61], "O101": [8.11, 1.12, 7.39], "O102": [6.15, 7.59, 7.14], "O103": [7.46, 5.95, 10.43], "O104": [1.76, 1.18, 10.21], "O105": [3.13, 8.56, 10.18], "O106": [1.31, 8.53, 3.74], "O107": [0.9, 7.92, 9.18], "O108": [0.13, 2.37, 3.92], "O109": [5.69, 5.81, 4.9], "O110": [8.69, 6.62, 4.74], "O111": [4.43, 4.34, 6.48], "N112": [3.63, 9.02, 4.52]}}, "gap_in_hse06_ev": 5.89, "gap_in_r2scan_ev": 4.81, "levels": [{"charges": "+1/0", "above_valence_edge_in_hse06_ev": 1.72, "below_conduction_edge_in_hse06_ev": 4.16, "above_valence_edge_in_r2scan_ev": 0.73}, {"charges": "0/−1", "above_valence_edge_in_hse06_ev": 2.12, "below_conduction_edge_in_hse06_ev": 3.76, "above_valence_edge_in_r2scan_ev": 1.33}], "vertical_levels": [{"from_charge": "0", "to_charge": "+1", "above_valence_edge_in_hse06_ev": -0.24, "below_conduction_edge_in_hse06_ev": 6.13, "notes_on_hse06": ["Here it lies within the valence band."]}, {"from_charge": "0", "to_charge": "−1", "above_valence_edge_in_hse06_ev": 3.64, "below_conduction_edge_in_hse06_ev": 2.24}, {"from_charge": "−1", "to_charge": "0", "above_valence_edge_in_hse06_ev": 0.68, "below_conduction_edge_in_hse06_ev": 5.2}], "u_by_charge_in_hse06_ev": {"0": 0.4}, "states_in_hse06": [{"charge": "+1", "unpaired_electrons": 0, "carriers": "on or beside the defect", "lowest_of_the_charges_tried_at_fermi_levels": "below 1.72 eV", "formation_energy_in_hse06_ev": 3.99, "formation_energy_in_r2scan_ev": 4.91, "correction_included_in_hse06_ev": 0.12, "bonds_of_the_added_N": "O at 1.56, Al at 1.91, Al at 1.92, Hf at 2.13 Å", "new_bonds_between_anions": ["O106–N112 at 1.56 Å"], "other_minima": [{"uncorrected_energy_over_this_in_hse06_ev": 0.6, "unpaired_electrons": 2}], "unpaired_electrons_tried_in_either_method": [0, 2], "starts": {"HSE06": 2, "r²SCAN": 12}, "largest_force_ev_per_angstrom": 0.03, "relaxed_positions_of_atoms_that_moved_over_0.15_angstrom": {"Al8": [2.66, 7.36, 4.9], "Al9": [5.12, 9.52, 4.07], "Al12": [4.57, 2.19, 3.13], "Al18": [4.69, 0.39, 0.84], "Hf35": [10.29, 7.98, 5.1], "Hf38": [2.5, 10.4, 3.0], "O43": [7.32, 1.19, 10.11], "O44": [5.74, 3.08, 9.69], "O53": [1.01, 6.65, 4.92], "O55": [2.7, 1.84, 3.04], "O56": [4.31, 4.02, 3.34], "O59": [4.5, 4.77, 0.32], "O75": [1.28, 8.65, 6.61], "O82": [9.38, 8.83, 6.68], "O87": [5.75, 10.2, 5.61], "O90": [5.49, 2.04, 7.5], "O99": [2.84, 10.22, 1.06], "O106": [2.1, 8.58, 3.67], "O110": [8.59, 6.7, 4.82], "N112": [3.31, 9.12, 4.5]}}, {"charge": "0", "unpaired_electrons": 1, "carriers": "on or beside the defect", "lowest_of_the_charges_tried_at_fermi_levels": "above 1.72 eV and below 2.12 eV", "formation_energy_in_hse06_ev": 5.71, "formation_energy_in_r2scan_ev": 5.65, "bonds_of_the_added_N": "Al at 1.82, Al at 1.87, Hf at 2.21 Å", "atoms_with_most_spin": [{"atom": "N112", "spin": 0.86}], "unpaired_electrons_tried_in_either_method": [1], "starts": {"HSE06": 1, "r²SCAN": 18}, "largest_force_ev_per_angstrom": 0.039}, {"charge": "−1", "unpaired_electrons": 0, "lowest_of_the_charges_tried_at_fermi_levels": "above 2.12 eV", "formation_energy_in_hse06_ev": 7.83, "formation_energy_in_r2scan_ev": 6.98, "correction_included_in_hse06_ev": 0.1, "bonds_of_the_added_N": "Al at 1.79, Al at 1.79, Hf at 2.00 Å", "unpaired_electrons_tried_in_either_method": [0], "starts": {"HSE06": 1, "r²SCAN": 8}, "largest_force_ev_per_angstrom": 0.018, "relaxed_positions_of_atoms_that_moved_over_0.15_angstrom": {"Al8": [2.73, 7.44, 4.89], "Al9": [4.99, 9.57, 4.23], "Al13": [7.68, 7.48, 3.6], "Al18": [4.62, 0.23, 1.27], "Al23": [8.05, 4.96, 1.68], "Al24": [1.08, 2.0, 2.5], "Hf36": [9.65, 9.45, 1.79], "Hf38": [2.03, 10.07, 3.21], "Hf39": [0.37, 5.2, 0.7], "O48": [1.96, 6.34, 0.75], "O51": [8.82, 8.81, 3.56], "O53": [1.1, 6.69, 4.87], "O64": [5.0, 0.25, 3.04], "O83": [0.61, 0.39, 2.15], "O84": [0.31, 2.72, 1.09], "O95": [6.04, 8.2, 3.79], "O106": [0.55, 8.71, 3.22], "N112": [3.28, 9.07, 4.42]}}]}